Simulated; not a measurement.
{"formula": "La2Pd3PtAs4", "space_group": "P-4m2", "property": "electric field gradients and quadrupole couplings", "method": {"name": "r²SCAN", "program": "dft", "known_error": "In our tests on 74 crystals, 83 quadrupole couplings of various elements lay typically 10% from the measured ones, and within 25% four times in five, though small ones can be far off."}, "notes": ["The gradients are for atoms at rest. Vzz is the tensor's principal value of largest size. A coupling is the size of eQVzz/h, for the isotope's tabulated quadrupole moment Q (Stone, IAEA, INDC(NDS)-0833, 2021). A site's number counts its element's sites in the structure's order.", "Spin–orbit coupling is left out, which can move the gradients at and beside Pt. In our tests it moved some heavy elements' by next to nothing, and Bi's in Bi₂Se₃ by over half."], "caution": "Some of these results are doubtful; see the notes after them.", "values": {"sites": {"La": {"Vzz_1e21_V_per_m2": -2.62, "asymmetry": 0.43, "isotope": "139La", "quadrupole_coupling_size_MHz": 13.0, "highest_NQR_line_MHz": 2.74}, "Pd1": {"Vzz_1e21_V_per_m2": null}, "Pd2": {"Vzz_1e21_V_per_m2": null}, "Pt": {"Vzz_1e21_V_per_m2": null}, "As1": {"Vzz_1e21_V_per_m2": -10.4, "asymmetry": 0.0, "Vzz_axis": "along c", "isotope": "75As", "quadrupole_coupling_size_MHz": 78.6, "highest_NQR_line_MHz": 39.3}, "As2": {"Vzz_1e21_V_per_m2": -10.6, "asymmetry": 0.0, "Vzz_axis": "along c", "isotope": "75As", "quadrupole_coupling_size_MHz": 79.8, "highest_NQR_line_MHz": 39.9}, "As3": {"Vzz_1e21_V_per_m2": -3.09, "asymmetry": 0.69, "Vzz_axis": "at right angles to c", "isotope": "75As", "quadrupole_coupling_size_MHz": 23.2, "highest_NQR_line_MHz": 12.5}}}, "structure": {"cell": {"a": 4.487, "c": 9.795}, "sites": [["La", "2g", 0, 0.5, 0.25], ["Pd", "1a", 0, 0, 0], ["Pd", "2g", 0, 0.5, 0.6168], ["Pt", "1b", 0.5, 0.5, 0], ["As", "1c", 0.5, 0.5, 0.5], ["As", "1d", 0, 0, 0.5], ["As", "2g", 0, 0.5, 0.8702]], "relaxed_in": "r²SCAN", "starting_structure": "a calculated one from the Alexandria database"}, "ground_state": {"method": "r²SCAN", "program": "dft", "energy_above_hull_meV_per_atom": 51, "magnetic_order": "none"}, "notes_on_the_results": {"notes": ["In 10²¹ V/m², Vzz comes out as +1.03 (asymmetry 0.00) at Pd1, −1.23 (asymmetry 0.17) at Pd2 and −1.55 (asymmetry 0.00) at Pt. That isn't given as a value, since it's what is left of large parts that cancel, on which our codes have disagreed.", "By Löwdin's projections, As1's p orbital along the axis of Vzz holds 1.31 electrons, and the two across it 1.14 each on average; As2's p orbital along the axis of Vzz holds 1.30 electrons, and the two across it 1.13 each on average; As3's p orbital along the axis of Vzz holds 1.26 electrons, and the two across it 1.22 each on average. These counts move charge from anions to cations, so they compare only between sites with like neighbours, and to about 0.03 electron. In our tests an imbalance of under 0.2 electron followed the gradient poorly.", "At La, a coarser mesh of k-points may change the gradient by up to a quarter, or by 0.04 × 10²¹ V/m² where it is small."]}, "run_times": {"this_property": ["r²SCAN single point with electric field gradients, 2 runs (10 atoms): 22 s (968 k-points) and 40 s (1,944 k-points) on 16 vCPUs (AMD EPYC).", "r²SCAN single point (10 atoms, 432 k-points): 43 s on 4 vCPUs (AMD EPYC).", "Together these used 19 vCPU-minutes."]}}